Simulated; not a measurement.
{"formula": "GdScGe", "space_group": "I4/mmm", "property": "Bader charges", "method": {"name": "r²SCAN, with Bader's analysis of an all-electron density by linearised augmented plane waves (LAPW), on the structure that was relaxed by PAW", "program": "The DFT code, after a first analysis in the DFT code", "known_error": "LAPW is used since a first analysis by PAW showed a very flat density between the atoms. There a small change of the density can create, remove or multiply the electrons outside the atoms, and the DFT code warns that even a small error or strain can change an atom's charge by over 1 e. We give no figure for LAPW's own error, and these values are for one functional, one volume and one k-mesh, and for its default basis. A larger basis can still change or remove a faint maximum."}, "notes": ["A Bader charge is not an oxidation state: in a salt it's usually smaller, and in an alloy it also counts how the atoms share the space.", "Our own script averages the atoms' charges, and gives any maximum of the density on a bond between two like atoms of a non-metal or metalloid to those atoms.", "Electrons between the atoms, as in an electride, count as an atom's unless the density has a maximum there.", "The remaining notes are on the crystal's structure and ground state.", "A real form can lie above another if it is made at high pressure or temperature. DFT can also misrank two forms, as r²SCAN puts rutile above anatase, and hcp Co above bcc.", "r²SCAN can choose the wrong magnetic order in a metal."], "caution": "The crystal's structure or ground state is in some doubt; see the notes after the results.", "structure": {"cell": {"a": 4.25, "c": 15.673}, "sites": [["Gd", "4e", 0, 0, 0.1782], ["Sc", "4c", 0, 0.5, 0], ["Ge", "4e", 0, 0, 0.3753]], "relaxed_in": "r²SCAN", "starting_structure": "a calculated one from the Materials Project"}, "values": {"mean_charges_e": {"Gd": 1.31, "Sc": 1.05, "Ge": -2.29}, "mean_basin_volumes_Å3": {"Gd": 21.3, "Sc": 15.0, "Ge": 33.9}, "electrons_outside_the_atoms_per_formula_unit": 0.07}, "ground_state": {"method": "r²SCAN", "program": "dft", "energy_above_hull_meV_per_atom": 21, "magnetic_order": "ferromagnetic"}, "notes_on_the_results": {"notes": ["The density has maxima away from the nuclei, whose 0.07 electrons per formula unit belong to no atom.", "The cell's one such maximum is faint: on the way to a nearby nucleus the density falls by only 0.054%. The charges of a formula unit's atoms add up to the electrons outside the atoms, and so depend on it too.", "No other run in this record confirms LAPW's figures.", "The LAPW run was spin-polarised, and its cell of 6 atoms ended with an absolute magnetisation of 16.75 μB, for the first analysis's 16.73.", "The remaining notes are on the crystal's structure and ground state.", "The crystal lies 21 meV per atom above another structure of this formula, one from our own calculations in space group Pnma."]}, "run_times": {"this_property": ["r²SCAN single point with Bader charges (6 atoms, 800 k-points, spin-polarised): 64 s on 4 vCPUs (AMD EPYC).", "r²SCAN all-electron LAPW single point with Bader charges (6 atoms, 800 k-points, spin-polarised): 3.6 min on 4 vCPUs (Intel Xeon).", "Together these used 19 vCPU-minutes."]}}